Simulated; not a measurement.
{"formula": "Na2AcPuSe4", "space_group": "P2/m", "property": "effective masses", "method": {"name": "r²SCAN+rVV10 without spin–orbit coupling or phonons, as the bare bands' conductivity masses, averaged over each edge's carriers at 300 K", "program": "The DFT code and BoltzTraP2 26.3.1"}, "notes": ["A carrier's mass is the harmonic mean over directions.", "The distance to the next band is the least at one k-point, among the states within 0.1 eV of the edge.", "A density-of-states mass is that of one band with both spins which would hold as many carriers.", "The moments are held in their order, which a real crystal may have lost at 300 K. Another order, even of nearly the same energy, can halve or double a heavy mass.", "In reality an actinide's 5f bands are much changed by spin–orbit coupling and by correlation, which are left out, so the figures for any edge that is made of them are only a rough guide.", "Coordinates of k are in the reciprocal axes of the conventional cell.", "The remaining notes are on the crystal's structure and ground state.", "A partly filled 5f shell has several states in r²SCAN, and a calculation can end in one that is up to 0.1 eV per atom above the lowest, with another gap and another ranking of the magnetic orders.", "r²SCAN puts the filled 5f levels of plutonium too high and the empty ones too low, so the real gap may be much wider than r²SCAN's.", "r²SCAN+rVV10 can choose the wrong magnetic order, or give one to a crystal that really has none."], "caution": "Some of these results are doubtful; see the notes after them.", "structure": {"cell": {"a": 7.297, "b": 4.355, "c": 7.572, "beta": 110.19}, "sites": [["Na", "1a", 0, 0, 0], ["Na", "1f", 0, 0.5, 0.5], ["Ac", "1e", 0.5, 0.5, 0], ["Pu", "1g", 0.5, 0, 0.5], ["Se", "2m", 0.2533, 0, 0.739], ["Se", "2n", 0.2616, 0.5, 0.2661]], "relaxed_in": "r²SCAN+rVV10", "starting_structure": "a calculated one from the Alexandria database"}, "values": {"electron_mass_mₑ": 9.1, "electron_masses_by_direction_mₑ": {"along b": 5.9, "at 15° from a": 10, "at 15° from the normal to the ab plane": 16}, "electron_density_of_states_mass_mₑ": 8.6, "effective_density_of_conduction_states_at_300_K_per_cm3": 6.3e+20, "conduction_bottom_at": "zone-boundary point k = (0, 0.5, 0)", "distance_to_the_next_conduction_band_of_its_spin_eV": 0.0, "distance_to_the_conduction_bottom_of_the_other_spin_eV": 0.96, "hole_mass_mₑ": 6.0, "hole_masses_by_direction_mₑ": {"at 5° from c": 3.4, "along b": 6.3, "at 5° from the normal to the bc plane": 20}, "hole_density_of_states_mass_mₑ": 2.6, "effective_density_of_valence_states_at_300_K_per_cm3": 1e+20, "valence_top_at": "Γ", "distance_to_the_next_valence_band_of_its_spin_eV": 0.02, "distance_to_the_valence_top_of_the_other_spin_eV": 1.09}, "ground_state": {"method": "r²SCAN+rVV10", "program": "dft", "energy_above_hull_meV_per_atom": 11, "magnetic_order": "ferromagnetic", "kind_of_order_is_decided_in_this_method": false}, "notes_on_the_results": {"notes": ["HSE06 puts the conduction bottom at zone-boundary point k = (0.5, 0.5, −0.5), so the electrons' masses may differ from these.", "The gap of these bands, 0.79 eV, is well under HSE06's, 2.17, so their edges may be other states than the real ones, or have other shapes.", "The remaining notes are on the crystal's structure and ground state.", "The ground state's moments on plutonium are the spins alone, without the orbital moments that spin–orbit coupling brings. The real moments on plutonium, and their order, may be quite different, or they may vanish.", "The magnetic order is undecided, since the lowest states are too close to rank with confidence.", "The gap depends on the order: in r²SCAN+rVV10 and on the same k-points, another state, with opposed spins and no net moment, has a gap that is 0.13 eV wider."], "on_the_method": {"known_error": "We have no test on magnets or on bands as narrow as its electrons' and holes', whose masses depend strongly on the functional, and whose real carriers often hop as small polarons."}}, "run_times": {"this_property": ["r²SCAN+rVV10 single point with band energies, 6 runs (8 atoms, 168 k-points, spin-polarised): from 54 s (bands at 1 k-point) to 3.3 min (bands at 320 k-points) on 16 vCPUs (Intel Xeon), summing to 12 min.", "BoltzTraP2, band interpolation and Boltzmann transport (8 atoms, 6 bands, 590 irreducible k-points): 5 s on 4 vCPUs (AMD EPYC).", "Together these used 3.1 vCPU-hours."]}}